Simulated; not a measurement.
{"formula": "Ga3AlN4", "space_group": "Cm", "property": "spin–orbit splittings at the band edges", "method": {"name": "r²SCAN with spin–orbit coupling", "program": "dft", "known_error": "In our tests on 11 semiconductors with no atom heavier than tellurium, r²SCAN's split-off energies were typically 5% under the measured ones (in Carrier and Wei, arXiv:cond-mat/0403409), while its gaps are usually too narrow, and its spin splittings have had only one test against measurement (Sakano et al., arXiv:1205.3005)."}, "notes": ["The bands, and so the gap, were made self-consistent with spin–orbit coupling, with no atom moved.", "The remaining notes are on the crystal's structure and ground state.", "The gap in r²SCAN is typically 20 to 30% too narrow, by our tests."], "structure": {"cell": {"a": 11.647, "b": 3.164, "c": 5.477, "beta": 118.05}, "sites": [["Ga", "2a", 0, 0, 0], ["Ga", "2a", 0.2487, 0, 0.5817], ["Ga", "2a", 0.498, 0, 0.4964], ["Al", "2a", 0.7482, 0, 0.0808], ["N", "2a", 0.1908, 0, 0.1837], ["N", "2a", 0.4379, 0, 0.7712], ["N", "2a", 0.6879, 0, 0.6937], ["N", "2a", 0.9332, 0, 0.2651]], "relaxed_in": "r²SCAN", "starting_structure": "an ordered model of a disordered alloy, made by putting other elements into a structure from the Materials Project or the Crystallography Open Database and relaxing it with the learned potential PET-OMat"}, "values": {"r²SCAN_gap_without_the_coupling_eV": 2.9, "r²SCAN_gap_with_the_coupling_eV": 2.9, "valence_top_at": "Γ", "conduction_bottom_at": "Γ", "valence_spin_splitting_meV": 0, "valence_spin_splitting_coefficient_α_eV_Å": 0.05, "conduction_spin_splitting_meV": 0, "conduction_spin_splitting_coefficient_α_eV_Å": "under 0.05"}, "measured": ["Measured on Al0.25Ga0.75N (alloy, amorphous): optical gap 4.1 eV (film, from transmission cutoff near 300 nm, UV-visible transmission).", "Measured on Al0.25Ga0.75N (alloy): optical gap 4.2 eV (film, nanostructure, 10 K, approximate absorption edge, waveguide layer in GaN quantum dot heterostructure, photoluminescence excitation)."], "ground_state": {"method": "r²SCAN", "program": "dft", "energy_above_hull_meV_per_atom": 4, "magnetic_order": "none"}, "notes_on_the_results": {"notes": ["Without the coupling, the valence edge at Γ has three levels within 39 meV. With it, the second pair of levels there lies 25 meV lower than the first, and the third 43 meV lower. The closest fit to one threefold level has a split-off energy of 16 meV. That doesn't count as a value, since unrelated levels can fit so small an energy by chance.", "Without the coupling, the conduction edge isn't a threefold level that lies clear of the other bands, so it gets no split-off energy.", "Spins at the valence edge: the band's two branches lie within 1 meV of each other. Near Γ they part by 2αk, with a linear coefficient α of 0.05 eV Å along [0 1 0] and next to nothing across it. The spins keep mostly to one axis, roughly along [1 0 3]. Their component along it makes up 99% of their squared length, with each direction of k weighted by its splitting squared. By the same measure, Rashba's pattern makes up 47%.", "Spins at the conduction edge: the band's two branches lie within 1 meV of each other. Near Γ they have no splitting that is linear in k, or one with a coefficient under 0.05 eV Å."]}, "run_times": {"this_property": ["r²SCAN+SOC single point with band energies (8 atoms, 120 k-points, with a search for the band edges over many further k-points): 13 s on 16 vCPUs (AMD EPYC)."]}}